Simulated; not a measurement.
{"formula": "Cs3RuOF5", "space_group": "I4mm", "property": "band gap", "method": {"name": "HSE06, without phonons or spin–orbit coupling", "program": "dft", "known_error": "In our one test on a magnet of a 4d or 5d metal HSE06's gap was about 2 eV wider than the measured one, and in 44 magnetic insulators of 3d metals it missed by 0.7 eV on average."}, "notes": ["Whether the gap is direct is judged in the zone of the magnetic cell, which is twice as large as the crystal's primitive cell and folds its bands.", "Excitations within a partly filled d shell can absorb light far below this gap.", "The remaining notes are on the crystal's structure and ground state.", "r²SCAN can choose the wrong magnetic order, or give one to a crystal that really has none."], "caution": "The crystal's structure or ground state is in some doubt; see the notes after the results.", "values": {"band_gap_eV": 3.28, "gap_type": "direct", "least_direct_gap_eV": 3.28}, "structure": {"cell": {"a": 6.755, "c": 9.461}, "sites": [["Cs", "2a", 0, 0, 0], ["Cs", "4b", 0, 0.5, 0.2482], ["Ru", "2a", 0, 0, 0.4879], ["O", "2a", 0, 0, 0.3006], ["F", "2a", 0, 0, 0.7042], ["F", "8c", 0.2089, 0.2089, 0.4999]], "relaxed_in": "r²SCAN", "starting_structure": "a calculated one from the Open Quantum Materials Database"}, "ground_state": {"method": "r²SCAN", "program": "dft", "energy_above_hull_meV_per_atom": 22, "band_gap_eV": 1.55, "magnetic_order": "antiferromagnetic"}, "notes_on_the_results": {"notes": ["The remaining notes are on the crystal's structure and ground state.", "The ground state leaves out spin–orbit coupling, which is strong on Ru, and can change or remove the moments, and with them the order and any gap."]}, "run_times": {"this_property": ["HSE06 single point with band energies (20 atoms, 3×3×3 k-mesh, bands at 6 k-points, spin-polarised): 62 s on 16 vCPUs (Intel Xeon)."]}}